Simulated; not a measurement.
{"formula": "Hf2TiRu", "space_group": "P4/mmm", "property": "Bader charges", "method": {"name": "r²SCAN, with Bader's analysis of the density", "program": "our DFT code", "known_error": "In our tests on over 100 crystals, our DFT code's and VASP's mean charges of an element differed by 0.01 e in the median, and by about 0.3 e at most, in perchlorates, where our DFT code's match a calculation with all the electrons."}, "notes": ["A Bader charge is not an oxidation state: in a salt it's usually smaller, and in an alloy it also counts how the atoms share the space.", "Our own script averages the atoms' charges, and gives any maximum of the density on a bond between two like atoms of a non-metal or metalloid to those atoms.", "Electrons between the atoms, as in an electride, count as an atom's unless the density has a maximum there.", "The values leave out spin–orbit coupling.", "The remaining notes are on the crystal's structure and ground state.", "r²SCAN can give a metal moments that are too large, or that the real one lacks, and can choose the wrong order."], "structure": {"cell": {"a": 3.257, "c": 6.954}, "sites": [["Hf", "2g", 0, 0, 0.2695], ["Ti", "1c", 0.5, 0.5, 0], ["Ru", "1d", 0.5, 0.5, 0.5]], "relaxed_in": "r²SCAN", "starting_structure": "a calculated one from the Alexandria database"}, "values": {"mean_charges_e": {"Hf": 0.81, "Ti": 0.21, "Ru": -1.83}, "mean_basin_volumes_Å3": {"Hf": 17.3, "Ti": 16.4, "Ru": 22.8}}, "ground_state": {"method": "r²SCAN", "program": "our DFT code", "energy_above_hull_meV_per_atom": 57, "magnetic_order": "antiferromagnetic"}, "run_times": {"this_property": ["Our DFT code, r²SCAN single point with Bader charges (8 atoms, 800 k-points, spin-polarised): 19 s on 16 vCPUs (AMD EPYC)."]}}